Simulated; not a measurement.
{"formula": "MnCr2TeO8", "space_group": "Cmmm", "property": "band gap and magnetic moments under pressure", "method": {"name": "r²SCAN+U (U = 1.7 eV on Mn and 1 eV on Cr), from cells of slightly less and more volume with the shape and atoms relaxed, at 0 K", "program": "dft", "known_error": "In our tests of r²SCAN on nine mostly stiff crystals without moments, the gap's dE/d ln V was on average 1.0 eV from the measured one and its dE/dP 7 meV per GPa, though a soft crystal's error per GPa can be many times that, and those tests say nothing of a magnet's slopes."}, "notes": ["The slopes leave out spin–orbit coupling, which can change them.", "The remaining notes are on the crystal's structure and ground state.", "In our tests on oxides, the gap in r²SCAN with a U missed measured ones by 0.5 eV on average, and was about as often too wide as too narrow.", "r²SCAN+U can choose the wrong magnetic order, or give one to a crystal that really has none."], "caution": "The crystal's structure or ground state is in some doubt; see the notes after the results.", "structure": {"cell": {"a": 6.288, "b": 6.47, "c": 5.986}, "sites": [["Mn", "2a", 0, 0, 0], ["Cr", "4l", 0, 0.5, 0.2406], ["Te", "2d", 0, 0, 0.5], ["O", "4g", 0.2971, 0, 0], ["O", "4h", 0.302, 0, 0.5], ["O", "8n", 0, 0.1908, 0.2499]], "relaxed_in": "r²SCAN+U (U = 1.7 eV on Mn and 1 eV on Cr)", "starting_structure": "a calculated one from the Alexandria database"}, "values": {"gap_slope_with_pressure_meV_per_GPa": 8.5, "gap_slope_with_log_volume_eV": -1.87, "least_direct_gap_slope_with_log_volume_eV": -1.95, "log_moment_slope_with_log_volume": 0.36, "hydrostatic_bulk_modulus_GPa": 219}, "ground_state": {"method": "r²SCAN+U", "program": "dft", "energy_above_hull_meV_per_atom": 36, "band_gap_eV": 0.3, "band_gap_with_spin_orbit_eV": 0.3, "magnetic_order": "antiferromagnetic"}, "notes_on_the_results": {"notes": ["With 1% less and more volume (steps of 0.01 in ln V), and the shape and atoms relaxed, in the same magnetic order, the pressure changes by +2.25 and −2.14 GPa, which is a bulk modulus of 219 GPa. Each 1% of volume changes a by 0.32%, b by 0.45% and c by 0.23%.", "The r²SCAN+U gap changes by +19 meV when squeezed and by −18 meV when stretched, so dE/d ln V is −1.87 eV and dE/dP is 8.5 meV per GPa.", "The least direct gap changes by +20 meV when squeezed and by −19 meV when stretched, so its dE/d ln V is −1.95 eV and its dE/dP is 8.9 meV per GPa.", "The integral of the spin density's size, which is 0.77 μB per atom, changes by −0.35% when squeezed and by +0.36% when stretched, so d ln m/d ln V is 0.36.", "The remaining notes are on the crystal's structure and ground state.", "In rougher runs, whose k-points may differ, another magnetic order lies only 1.5 meV per Mn or Cr atom above the one that is given, and has a gap in r²SCAN+U that is about 0.3 eV wider."]}, "run_times": {"this_property": ["r²SCAN+U relaxation in a fixed cell, 6 runs (24 atoms, 160 k-points, spin-polarised): from 15 s (2 steps) to 33 s (4 steps) on 16 vCPUs (AMD EPYC), summing to 2.4 min.", "r²SCAN+U single point with band energies, 3 runs (24 atoms, 160 k-points, spin-polarised): from 25 s (bands at 129 k-points) to 30 s (bands at 94 k-points) on 16 vCPUs (AMD EPYC), summing to 82 s.", "Together these used 60 vCPU-minutes."]}}